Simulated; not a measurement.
{"formula": "HgZn2S3", "space_group": "Fdd2", "property": "point defect", "of": {"defect": "Zn vacancy", "site": ["Zn", "8a", 0, 0, 0.4993]}, "method": {"name": "HSE06 supercell at one k-point, with the atoms held where r²SCAN left them after a search in PBEsol, and corrected for its size", "program": "VASP 6.6.1, with our DFT code for the band gap and the permittivities, and pydefect 0.10.1 for the correction"}, "notes": ["VASP then ran HSE06 on seven of the defect's structures and on the perfect cell, with the atoms held. Those are the states that were stable in r²SCAN or might become so, and the hybrid hasn't tested any other charge. The valence-band top is the perfect cell's highest level, moved by r²SCAN's step from its k-point to the true top, and the gap of 2.1 eV is HSE06's by our DFT code. These values leave out spin–orbit coupling, which hardly changes the ground state's gap.", "At a charge of 0 or above, the vacancy's holes can bond the anions around it in many ways. So further starting structures brought those anions together, or moved one towards the empty site. The most promising new structures, if any, were also relaxed in r²SCAN, and count where it finds them clearly lower. A still lower one isn't ruled out.", "Only the nearest neighbours are listed, so longer bonds may be left out.", "The remaining notes are on the crystal's structure and ground state.", "The gap in r²SCAN is typically 20 to 30% too narrow, by our tests."], "structure": {"cell": {"a": 7.88, "b": 23.652, "c": 11.056}, "sites": [["Hg", "16b", 0.0033, 0.1707, 0], ["Zn", "8a", 0, 0, 0.4993], ["Zn", "8a", 0, 0, 0.9994], ["Zn", "16b", 0.0003, 0.165, 0.4996], ["S", "16b", 0.0012, 0.2584, 0.1338], ["S", "16b", 0.0161, 0.4207, 0.6224], ["S", "16b", 0.0174, 0.0824, 0.617]], "relaxed_in": "r²SCAN", "starting_structure": "a calculated one from the Alexandria database"}, "values": {"host_band_gap_eV": 2.11, "stable_charges": null, "transition_levels": [{"charges": "+4/+2", "above_valence_band_eV": null, "below_conduction_band_eV": null}, {"charges": "+2/0", "above_valence_band_eV": 0.59, "below_conduction_band_eV": 1.52}, {"charges": "0/-2", "above_valence_band_eV": 0.83, "below_conduction_band_eV": 1.27}]}, "ground_state": {"method": "r²SCAN", "program": "our DFT code", "energy_above_hull_meV_per_atom": 21, "magnetic_order": "none"}, "notes_on_the_results": {"notes": ["Charges from +4 to −2 were calculated, in a supercell of 72 atoms whose images lie 11.1 Å apart. There, at one mean-value k-point, away from Γ, VASP relaxed 36 defect structures with PBEsol, and then, with r²SCAN, the best at each charge that the defect held. A relaxation stops, often at its first step in the second functional, once it is predicted to gain under 4 meV more in the first or 8 meV in the second, and that gain is counted. One that runs out of steps may have up to 50 meV left. The size correction (after Kumagai and Oba) uses a static permittivity of 11.5 to 12.2 by axis. Of three sites it is on the one that is lowest at a charge of −2, by 0.01 and 0.04 eV in PBEsol. Its other charges were started only there, and on another site its levels may differ.", "As the Fermi level rises through the gap, the defect's charge seems to go from +4 to +2, then 0, then −2. (+4/+2) isn't settled: at a charge of +3, no state was found that holds its electron, but with a calculated band mass of 0.17 free-electron masses that would be bound too tightly for a hydrogen-like model. Whatever that state's energy, the charges +4 and +2 cross 0.08 eV above the valence-band top and 2.02 eV below the conduction-band bottom. The charge of +2 may not be stable at all, since the state at a charge of +3 may lie lower. (+2/0) lies 0.59 eV above the valence-band top and 1.52 eV below the conduction-band bottom. It takes more than one electron at once (negative U), and there the charge +1 lies 0.50 eV higher. (0/−2) lies 0.83 eV above the valence-band top and 1.27 eV below the conduction-band bottom. It takes more than one electron at once (negative U), and there the charge −1 lies 0.34 eV higher.", "Counting from the valence-band top, the study from r²SCAN's energies, in the same gap, has (+4/+2) unsettled at 0.02 eV; (+2/0) at 0.50 eV; (0/−2) at 0.73 eV.", "At a charge of −2, its 4 nearest S (at first 2.36 Å away) move about 0.05 Å inwards. At a charge of 0, one S atom nearby moves 1.1 Å, and then has 1 S at 2.11 Å and 1 Zn at 2.40 Å. At a charge of +2, one S atom nearby moves 2.2 Å, into the empty site, and then has 2 S at 2.10 Å. At a charge of +4, one S atom nearby moves 2.0 Å, into the empty site, and then has 2 S at 1.96 to 2.13 Å, while one other S atom moves 2.0 Å towards the site, and 4 atoms have between them formed 3 S–S bonds of 1.96 to 2.13 Å."], "on_the_method": {"known_error": "This sort of defect wasn't checked systematically, but donors' levels deeper than 0.1 eV were 0.3 eV from measured ones on average, and anion vacancies' 0.5 eV."}}, "run_times": {"this_property": ["Our DFT code, r²SCAN single point (24 atoms, 25 k-points): 24 s on 4 vCPUs (AMD EPYC).", "Our DFT code, HSE06 single point (24 atoms, 32 k-points): 2.3 min on 32 vCPUs (AMD EPYC).", "Our DFT code, r²SCAN single point with band energies (24 atoms, 48 k-points, bands at 4 k-points): 37 s on 4 vCPUs (AMD EPYC).", "Our DFT code, r²SCAN DFPT Γ-point phonons, permittivity and Born charges with their ground state (24 atoms, 48 k-points, further k-points of its own for the field's response): 6.1 min on 16 vCPUs (AMD EPYC).", "pydefect, finite-size charge corrections, 47 runs: 2 to 5 s each on 4 vCPUs, summing to 1.8 min.", "Its runs, timed or not, include those on the perfect crystal, and the semilocal search for the defect's structures."]}}